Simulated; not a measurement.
{"formula": "GaAlSb2", "space_group": "R3m", "property": "point defect", "of": {"defect": "interstitial H"}, "method": {"name": "DD-RSH-CAM supercell at one k-point, with the atoms held where r²SCAN+rVV10 left them after a search in PBEsol, and corrected for its size", "program": "Our DFT code for the hybrid's energies, with VASP 6.6.1 for the search and the defect's orbitals, our DFT code for the band gap and the permittivities, and pydefect 0.10.1 for the correction", "known_error": "Hydrogen's levels were 0.13 eV from measured ones on average in eight semiconductors. Those checks against measurement, and any on this hybrid's levels in the notes, took its energies from VASP, and weren't repeated with our DFT code's, which are used here."}, "notes": ["Charges from +1 to −1 were calculated, in a supercell of 48 atoms whose images lie 11.5 Å apart. There, at one mean-value k-point, away from Γ, VASP relaxed twelve defect structures with PBEsol, and then, with r²SCAN+rVV10, the best at each charge that the defect held. A relaxation stops, often at its first step in the second functional, once it is predicted to gain under 4 meV more in the first or 8 meV in the second, and that gain is counted. One that runs out of steps may have up to 50 meV left. The size correction (after Kumagai and Oba) uses a static permittivity of 13.6 to 13.8 by axis.", "Only its likeliest places were calculated, so a lower one may have been missed. Only the nearest neighbours are listed, so longer bonds may be left out.", "The remaining notes are on the crystal's structure and ground state.", "Without spin–orbit coupling, a narrow gap in r²SCAN+rVV10 of a compound of Sb, Te, Hg or Tl can be too wide as well as too narrow.", "With spin–orbit coupling a gap in r²SCAN+rVV10 is usually too narrow, so it needn't be nearer the real one than the gap without."], "structure": {"cell": {"a": 4.338, "c": 21.234}, "sites": [["Ga", "3a", 0, 0, 0], ["Al", "3a", 0, 0, 0.4997], ["Sb", "3a", 0, 0, 0.1246], ["Sb", "3a", 0, 0, 0.6253]], "relaxed_in": "r²SCAN+rVV10", "starting_structure": "a calculated one from the Materials Project"}, "values": {"host_band_gap_eV": 1.16, "stable_charges": [1, -1], "transition_levels": [{"charges": "+1/-1", "above_valence_band_eV": 0.46, "below_conduction_band_eV": 0.7}]}, "ground_state": {"method": "r²SCAN+rVV10", "program": "our DFT code", "energy_above_hull_meV_per_atom": 3, "magnetic_order": "none"}, "notes_on_the_results": {"notes": ["VASP then ran DD-RSH-CAM on three of the defect's structures and on the perfect cell, with the atoms held. Those are the states that were stable in r²SCAN or might become so, and the hybrid hasn't tested any other charge. The valence-band top is the perfect cell's highest level, moved by r²SCAN's step from its k-point to the true top, and the gap of 1.2 eV is DD-RSH-CAM's by our DFT code. These values leave out spin–orbit coupling, which narrows the ground state's gap by 0.21 eV. DD-RSH-CAM's share of exact exchange falls from 100% at short range to 8% at long range, which is the inverse of the crystal's electronic permittivity, and is half way between at 0.4 Å. Our DFT code then ran each of VASP's DD-RSH-CAM supercells again, with its own PAW files, starting from VASP's spins, and sought no other spin. The hybrid's energies and forces, the potentials for its size corrections and the perfect cell's levels are all our DFT code's. VASP's runs give only the shapes and heights of the defect's orbitals, which decide whether a state counts, and the atoms' shares of the spin.", "As the Fermi level rises through the gap, the defect's charge goes from +1 to −1. (+1/−1) lies 0.46 eV above the valence-band top and 0.70 eV below the conduction-band bottom. It takes more than one electron at once (negative U), and there the charge 0 lies 0.43 eV higher by a hydrogen-like estimate.", "Counting from the valence-band top, the study from r²SCAN+rVV10's energies, in HSE06's gap of 1.0 eV, has (+1/−1) at 0.40 eV. That puts (+1/−1) 0.65 eV below HSE06's conduction-band bottom.", "At a charge of +1, it has 1 Sb at 1.74 Å and 1 Al at 1.76 Å. At a charge of −1, it has 2 Al at 1.77 to 1.87 Å."]}, "run_times": {"this_property": ["Our DFT code, r²SCAN DFPT permittivity and Born charges with their ground state (4 atoms, 392 k-points, further k-points of its own for the field's response): 36 s on 16 vCPUs (AMD EPYC).", "Our DFT code, RPA@r²SCAN dielectric matrix at one q-point with its ground state (4 atoms, 4 k-points, 1,035 empty bands, 150 eV screening cutoff): 5 s on 16 vCPUs (AMD EPYC).", "Our DFT code, DD-RSH-CAM single point (4 atoms, 108 k-points): 10 s on 16 vCPUs (AMD EPYC).", "Our DFT code, DD-RSH-CAM's screened stand-in single point with band energies (4 atoms, 108 k-points, bands at 1 k-point): 23 s on 16 vCPUs (Intel Xeon).", "Our DFT code, r²SCAN single point, 2 runs (4 atoms): 5 s (108 k-points) and 8 s (392 k-points) on 4 vCPUs (AMD EPYC).", "Our DFT code, r²SCAN single point with band energies, 4 runs (4 atoms, 196 k-points): from 6 s (bands at 4 k-points) to 12 s (bands at 98 k-points) on 4 vCPUs, summing to 32 s.", "Our DFT code, HSE06 single point with band energies (4 atoms, 108 k-points, bands at 1 k-point): 20 s on 16 vCPUs (AMD EPYC).", "Our DFT code, r²SCAN DFPT Γ-point phonons, permittivity and Born charges with their ground state (4 atoms, 392 k-points, further k-points of its own for the field's response): 2.6 min on 4 vCPUs (Intel Xeon 6975P-C).", "pydefect, finite-size charge corrections, 16 runs: 2 to 4 s each on 4 vCPUs, summing to 37 s.", "Our DFT code, DD-RSH-CAM single point of a supercell, 4 runs (1 k-point): from 2.2 min to 6.2 min (both of those: 49 atoms) on 4 vCPUs, summing to 17 min.", "Its runs, timed or not, include those on the perfect crystal, and the semilocal search for the defect's structures."]}}